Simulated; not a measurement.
{"formula": "Zr3O3N2", "space_group": "Cm", "property": "band gap under pressure", "method": {"name": "r²SCAN, from cells of slightly less and more volume with the shape and atoms relaxed, at 0 K", "program": "dft", "known_error": "In our tests of r²SCAN on nine mostly stiff crystals without moments, the gap's dE/d ln V was on average 1.0 eV from the measured one and its dE/dP 7 meV per GPa, though a soft crystal's error per GPa can be many times that."}, "notes": ["The remaining notes are on the crystal's structure and ground state.", "The gap in r²SCAN is typically 20 to 30% too narrow, by our tests."], "caution": "The crystal's structure or ground state is in some doubt; see the notes after the results.", "structure": {"cell": {"a": 10.695, "b": 4.01, "c": 10.71, "beta": 90.59}, "sites": [["Zr", "2a", 0, 0, 0], ["Zr", "2a", 0.0063, 0, 0.3839], ["Zr", "2a", 0.045, 0, 0.6924], ["Zr", "2a", 0.6716, 0, 0.193], ["Zr", "2a", 0.7194, 0, 0.5], ["Zr", "2a", 0.7266, 0, 0.8834], ["O", "2a", 0.1098, 0, 0.1952], ["O", "2a", 0.171, 0, 0.8634], ["O", "2a", 0.6166, 0, 0.7005], ["O", "2a", 0.8183, 0, 0.3289], ["O", "2a", 0.8206, 0, 0.0631], ["O", "2a", 0.9075, 0, 0.5561], ["N", "2a", 0.1601, 0, 0.5226], ["N", "2a", 0.565, 0, 0.3633], ["N", "2a", 0.5686, 0, 0.0188], ["N", "2a", 0.9092, 0, 0.8292]], "relaxed_in": "r²SCAN", "starting_structure": "a calculated one from the Materials Project"}, "values": {"gap_slope_with_pressure_meV_per_GPa": 5.7, "gap_slope_with_log_volume_eV": -1.04, "least_direct_gap_slope_with_log_volume_eV": -1.09, "hydrostatic_bulk_modulus_GPa": 184}, "ground_state": {"method": "r²SCAN", "program": "dft", "energy_above_hull_meV_per_atom": 37, "band_gap_eV": 3.2, "magnetic_order": "none"}, "notes_on_the_results": {"notes": ["With 2% less and more volume (steps of 0.02 in ln V), and the shape and atoms relaxed, the pressure changes by +3.84 and −3.51 GPa, which is a bulk modulus of 184 GPa. Each 1% of volume changes a by 0.32%, b by 0.30% and c by 0.38%, and the angles too.", "The r²SCAN gap changes by +21 meV when squeezed and by −21 meV when stretched, so dE/d ln V is −1.04 eV and dE/dP is 5.7 meV per GPa.", "The least direct gap changes by +23 meV when squeezed and by −21 meV when stretched, so its dE/d ln V is −1.09 eV and its dE/dP is 6.0 meV per GPa.", "The remaining notes are on the crystal's structure and ground state.", "Another structure of this formula, one from the Materials Project in space group Cm too but with its atoms arranged differently, lies 34 meV per atom below the crystal."]}, "run_times": {"this_property": ["r²SCAN relaxation in a fixed cell, 7 runs (16 atoms, 160 k-points): from 23 s (3 steps) to 46 s (6 steps) on 16 vCPUs (AMD EPYC), summing to 3.7 min.", "r²SCAN single point with band energies, 3 runs (16 atoms, 48 k-points, bands at 40 k-points): 28 to 32 s each on 4 vCPUs (AMD EPYC), summing to 89 s.", "Together these used 65 vCPU-minutes."]}}